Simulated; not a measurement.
{"step": "Ir(EtCp)(cod)* → Ir(cod)* + (EtCp)*", "abbreviations": {"EtCp": "ethylcyclopentadienyl, C7H9", "cod": "1,5-cyclooctadiene, C8H12"}, "face": "IrAl(110)", "about": "Part of a network of reactions for the thermal atomic layer deposition of IrAl on itself. The slab was cut from the crystal at rev-vdW-DF2's lattice (a = 3.006 Å), and is 6.5 Å thick, with its lowest 50% of atoms held and Al and Ir outermost. In rev-vdW-DF2 it had the lowest surface energy, by only 1 to 3%, of 8 endings of 5 low-index faces that aren't polar, each in its smallest cell, at chemical potentials midway between those of the film's equilibria with its two neighbouring solids. In rev-vdW-DF2's tests of this slab with Cl, CO and an adatom, a finer k-mesh than the energies' moved an energy of adsorption by up to 0.04 eV (2.2%), a wider cell (where the site was the same) by 0.02 eV (1.0%), and more held layers by 0.08 eV (4.1%), where the percentages are of those energies' mean size.", "method": "Plane-wave PAW DFT in our DFT code. rev-vdW-DF2 made the structures and vibrations, from starts that learned potentials proposed, and r²SCAN+rVV10, optB88-vdW and RPBE are single points on those structures. optB88-vdW is close kin to rev-vdW-DF2, so their agreement shows little, and RPBE has no dispersion, so it binds large fragments too weakly. A star marks what is adsorbed. Each fragment is alone in its cell on a clean face, where a film that grows is crowded and rough. Energies are electronic, with no zero-point energy unless they say so. The slab is Al56Ir56, with its lowest 56 atoms held, in a cell of 1.79 nm² by 27.5 Å, with a dipole correction. Its k-mesh is 2×2 shifted for structures and 2×2 shifted for energies, which are extrapolated from a Gaussian smearing of 0.2 eV. Each energy had a search for lower electronic states. rev-vdW-DF2's also tested for a magnet, and the other methods have spin only where it found one. Wavenumbers are with the slab held still, so by the reduced mass the stretch of a bond to one of its atoms is too low, by up to about half where that atom is much the lighter. Reactants and products are each at their lowest found, and apart, from runs that aren't among those timed here. For a metal complex that any cycle doses, a whole silane, H2, O2, O3 and N2O, that is only among the forms in which it lands from the gas. Free molecules and solids were relaxed in rev-vdW-DF2 too, in cells and meshes of their own, and each method has one cutoff for them and the slab. Atoms count as bonded within 1.22 times the sum of their covalent radii plus 0.1 Å, and hollows of different stacking aren't told apart.", "search": "The learned potential PET-MAD began 32 scans, and refined the lowest, which it also tried at 24 other places. Another learned potential climbed from 32 copies of the lowest tops. DFT tried 3 of the lowest paths, and a lower one may exist. Moves between sites and conformers are taken to be faster than the step. One calculator jumped between all these structures, which is the likely cause of any warning on its trajectory's energy.", "known_errors": ["Against 15 barriers of small molecules on Ru, Rh, Ir and NiAl, derived from measurements (three are those of functionals that match molecular beams, one of them RPBE), the mean absolute error was 0.41 eV (46% of the mean size) in rev-vdW-DF2, 0.50 (55%) in r²SCAN+rVV10, 0.35 (39%) in optB88-vdW and 0.16 (18%) in RPBE. On average rev-vdW-DF2 put the 7 from the gas 0.56 eV (77%) too low, the 5 splittings on the surface 0.29 eV (31%) too low and the 3 recombinations 0.28 eV (22%) too high. In rev-vdW-DF2, 29 differences between them of over 0.2 eV (0.87 on average) were 58% off, and 86% had the right sign. So rev-vdW-DF2 missed our pass mark (0.2 eV and 25%, with differences under 50% off and 85% right in sign). RPBE met it. Trends between faces are barely tested. No measured case had a halogen, a precursor or a large ligand, or was on Mo or a silicide.", "In all 26 whole reactions that were checked against tabulated enthalpies (of metal halides, carbonyls and RuO₄), all four methods put the way from the gaseous precursor to the film too far uphill, by a mean 1.6 to 1.9 eV a molecule (47% to 57% of the mean size). Their spread doesn't show this error, and how it's shared among the steps is unknown.", "A random 162 steps were searched again on PET-MAD alone, about three times as hard and from another seed. In rev-vdW-DF2 its top was over 0.1 eV lower (about 14% of a typical barrier) in 24, and that much higher in 11. Only 10 of the lower ones were converged saddles that lead to the products, and those were at most 0.5 eV lower.", "As a test of the program alone, VASP made r²SCAN+rVV10 single points on the same structures for 1099 steps of smaller fragments without spin. Its barriers differed from our DFT code's by a mean 0.004 eV (0.6% of their mean size), and by at most 0.03."], "outcome": "The top is a saddle that was converged on DFT's forces, with a negative curvature along its mode. DFT relaxations from its two sides gave the structures before and after it. Those could stop at 0.05 eV/Å, so either may be a shelf and no true minimum. The saddle's mode hardly changes the reacting Ir–C distance, so it's mainly another motion, such as a turn, a slide or an approach to the slab.", "top_above_the_reactants_eV": {"rev-vdW-DF2": 1.15, "r²SCAN+rVV10": 1.06, "optB88-vdW": 1.28, "RPBE": 1.48, "range": "0.42 eV, 34% of their mean size (0.22 eV without RPBE)"}, "top_above_the_free_molecule_eV": {"rev-vdW-DF2": 0.18, "r²SCAN+rVV10": -0.09, "optB88-vdW": 0.15, "RPBE": 1.95, "range": "2.04 eV, 344% of their mean size (0.27 eV without RPBE)", "signs": "differ"}, "reaction_energy_eV": {"rev-vdW-DF2": -2.02, "r²SCAN+rVV10": -2.22, "optB88-vdW": -1.89, "RPBE": -1.32, "range": "0.90 eV, 48% of their mean size (0.33 eV without RPBE)", "signs": "agree"}, "rates": {"about": "By transition-state theory, at kT/h over the highest in free energy of the top and the two sides, with no tunnelling, diffusion or count of equivalent paths. Where two fragments meet, a constant is per site, and is to be multiplied by both coverages. The adsorbate's atoms vibrate harmonically on a rigid slab, with imaginary modes and those under 50 cm⁻¹ raised to that, which understates the entropy of what is loosely bound.", "°C": [200, 300, 400], "forward": {"rev-vdW-DF2_zero_point_change_to_the_top_eV": -0.04, "rev-vdW-DF2_prefactor_over_the_top_at_300_°C_per_s": "3.1e+12", "log10_rate_constant_per_s": {"rev-vdW-DF2": [0.6, 2.7, 4.2], "r²SCAN+rVV10": [1.6, 3.5, 4.9], "optB88-vdW": [-0.8, 1.6, 3.2], "RPBE": [-2.8, -0.1, 1.8], "range": [4.4, 3.6, 3.1], "range_without_RPBE": [2.4, 1.9, 1.7]}}, "backward": {"rev-vdW-DF2_zero_point_change_to_the_top_eV": -0.03, "rev-vdW-DF2_prefactor_over_the_top_at_300_°C_per_s": "2.7e+12", "log10_rate_constant_per_s": {"rev-vdW-DF2": [-21.0, -15.2, -11.1], "r²SCAN+rVV10": [-22.3, -16.2, -11.9], "optB88-vdW": [-21.0, -15.2, -11.1], "RPBE": [-17.0, -11.8, -8.2], "range": [5.3, 4.4, 3.7], "range_without_RPBE": [1.3, 1.0, 0.8]}}, "from_the_gas": {"about": "Of an ideal gas that is trapped at every collision, and then either leaves or takes this step, on 15 sites a nm².", "collisions_per_site_and_s_at_10_Pa": [4100.0, 3700.0, 3400.0], "log10_chance_per_collision": {"rev-vdW-DF2": [-7.2, -6.9, -6.6], "r²SCAN+rVV10": [-4.4, -4.5, -4.6], "optB88-vdW": [-6.9, -6.6, -6.3], "RPBE": [-26.1, -22.4, -19.8], "range": [21.7, 17.9, 15.2], "range_without_RPBE": [2.8, 2.4, 2.0]}}}, "in_rev-vdW-DF2": {"apart": {"Ir(EtCp)(cod)*": "no bond to the slab", "Ir(cod)*": "Ir to 2 Al and 2 Ir", "(EtCp)*": "C to 1 Ir (×3)"}, "along_the_path": {"before": {"eV_against_the_top_on_the_structures_mesh": -1.14, "parting_Ir1–C12_Å": 2.37, "bonded": "C to 1 Ir"}, "top": {"eV_against_the_top_on_the_structures_mesh": 0.0, "parting_Ir1–C12_Å": 2.29, "bonded": "C to 1 Ir (×3)"}, "after": {"eV_against_the_top_on_the_structures_mesh": -3.02, "parting_Ir1–C12_Å": 4.09, "bonded": "Ir to 2 Al and 2 Ir; C to 1 Ir (×3)"}}, "at_the_top": {"bonds_to_the_slab_Å": {"C10–Ir(s)": [2.29], "C12–Ir(s)": [2.21], "C14–Ir(s)": [2.33]}, "own_bonds_Å": {"C2–C6": 1.53, "C6–C9": 1.5, "Ir1–C10": 2.33, "C9–C10": 1.48, "Ir1–C12": 2.29, "C10–C12": 1.5, "C12–C14": 1.46, "C9–C16": 1.39, "C14–C16": 1.46, "Ir1–C18": 2.1, "Ir1–C20": 2.1, "C18–C20": 1.44, "C20–C22": 1.51, "C22–C25": 1.54, "Ir1–C28": 2.1, "C25–C28": 1.53, "Ir1–C30": 2.09, "C28–C30": 1.44, "C30–C32": 1.51, "C18–C35": 1.52, "C32–C35": 1.54}, "bader_charge_e": -0.01, "bader_charges_e": {"Ir1": 0.47, "C2": 0.02, "C6": 0.05, "C9": -0.06, "C10": -0.23, "C12": -0.3, "C14": -0.1, "C16": -0.09, "C18": -0.07, "C20": -0.08, "C22": 0.06, "C25": 0.05, "C28": -0.08, "C30": -0.06, "C32": 0.05, "C35": 0.05}, "work_function_eV": {"clean": 5.18, "with_it": 3.91}, "d_band_centre_of_the_bonded_atoms_when_clean_eV": -1.7, "largest_move_of_a_slab_atom_Å": 0.2, "wavenumbers_cm-1": "62i 28 31 46 51 62 71 79 107 131 136 167 173 174 230 251 253 256 323 342 377 395 414 425 481 498 526 539 553 581 603 670 675 685 740 753 773 784 793 806 817 821 864 870 881 887 903 917 941 956 969 973 987 990 1007 1021 1046 1050 1058 1070 1128 1141 1155 1166 1179 1192 1212 1218 1234 1241 1275 1279 1283 1307 1310 1320 1329 1340 1347 1363 1396 1411 1413 1425 1433 1439 1443 1449 1463 1483 2694 2810 2910 2911 2915 2926 2944 2953 2954 2958 2962 2966 2984 2985 2990 2993 2994 3006 3013 3092 3112", "structure_Å": "Ir1 0.00 0.00 3.85; C2 -0.89 -3.89 3.65; H3 -1.15 -4.93 3.92; H4 -1.11 -3.26 4.52; H5 -1.56 -3.60 2.83; C6 0.58 -3.80 3.25; H7 0.78 -4.53 2.43; H8 1.24 -4.12 4.07; C9 1.03 -2.45 2.77; C10 0.19 -1.48 2.05; H11 -0.90 -1.37 2.25; C12 1.06 -0.27 1.84; H13 0.64 0.76 1.99; C14 2.42 -0.65 2.21; H15 3.17 0.08 2.52; C16 2.33 -1.98 2.80; H17 3.19 -2.52 3.21; C18 -0.49 2.03 4.07; H19 -0.17 2.58 3.17; C20 0.53 1.66 5.01; H21 1.55 1.97 4.74; C22 0.30 1.47 6.49; H23 0.17 2.44 7.00; H24 1.22 1.02 6.91; C25 -0.89 0.53 6.75; H26 -1.82 1.10 6.87; H27 -0.74 -0.01 7.70; C28 -1.04 -0.47 5.61; H29 -0.83 -1.51 5.88; C30 -1.96 -0.28 4.52; H31 -2.40 -1.18 4.07; C32 -2.78 0.97 4.30; H33 -3.19 0.92 3.27; H34 -3.65 0.98 4.98; C35 -1.95 2.26 4.44; H36 -2.37 3.03 3.78; H37 -2.01 2.66 5.47; Ir(s) -0.23 -1.98 -0.14; Ir(s) 2.18 -0.29 -0.07"}}, "notes": ["Ir(EtCp)(cod)* is taken as it lands from the gas, with no full bond from its Ir to the slab. A form with one may be much lower, and may be the one in which it lands on another face.", "Whatever has over nine atoms other than H is in a wider cell than the rest. Each energy is taken against its own cell's clean slab.", "In RPBE the reactant lies above the free molecule at this structure, so that method's rates here mean little."], "run_times": ["a search for a fragment's poses with the learned potential PET-MAD (149 atoms): 1,250 s on 16 vCPUs (AMD EPYC).", "a search for a step's saddles with the learned potential PET-MAD (149 atoms): 5,283 s on 16 vCPUs (Intel Xeon).", "rev-vdW-DF2 search for a saddle and its ends in our DFT code, with the learned potential PET-MAD choosing the steps, 2 runs (149 atoms): 4,521 to 9,637 s each on 16 vCPUs (Intel Xeon).", "rev-vdW-DF2 relaxation of a slab in our DFT code (112 atoms): 81 s on 16 vCPUs (AMD EPYC).", "rev-vdW-DF2 single point on a slab in our DFT code, with a search for lower electronic states, 3 runs (112 to 149 atoms): 55 to 580 s each on 16 vCPUs (AMD EPYC, Intel Xeon).", "r²SCAN+rVV10 single point on a slab in our DFT code, with a search for lower electronic states, 2 runs (112 to 149 atoms): 202 to 301 s each on 16 vCPUs (AMD EPYC, Intel Xeon).", "optB88-vdW single point on a slab in our DFT code, with a search for lower electronic states, 2 runs (112 to 149 atoms): 88 to 93 s each on 16 vCPUs (AMD EPYC, Intel Xeon).", "RPBE single point on a slab in our DFT code, with a search for lower electronic states, 2 runs (112 to 149 atoms): 48 to 184 s each on 16 vCPUs (AMD EPYC, Intel Xeon).", "searches for saddles and their ends with a learned potential, and not DFT (149 atoms): 36 s on one shared H100.", "rev-vdW-DF2 force constants of an adsorbate by finite differences in our DFT code, 7 runs (149 atoms): 889 to 2,312 s each on 16 vCPUs (AMD EPYC, Intel Xeon)."]}